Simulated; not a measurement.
{"formula": "Pd25Ge9", "space_group": "P-3", "property": "surface energy and work function", "of": {"face": "(0 0 0 1)", "termination": "half a plane of Pd, with 3 Pd at 0.74 Å beneath it as cut"}, "method": {"name": "r²SCAN on a slab", "program": "dft", "known_error": "In our r²SCAN tests, work functions were 0.2 eV too low on average and up to 0.7 (37 faces of 16 crystals), and five elements' mean surface energies within 21% of measurement; compounds' are untested."}, "notes": ["The surface stress is rough: in our test on one face of a metal, it went from 0.8 to 1.9 N/m with the mesh and the thickness.", "The cut leaves half of one plane on each side, and a face that ends in a whole plane can have very different values.", "The cut breaks 39.9 Pd–Pd (2.67 to 2.97 Å) and 12.6 Pd–Ge (2.65 Å) bonds per nm², besides 6.3 Pd–Ge (3.14 Å) contacts, for the two new faces together.", "The slab is bare and stoichiometric. A learned potential (PET-OMat) chose its cut and starting positions, from which r²SCAN relaxed it, with its middle held. A reconstruction may have been missed, and no other thickness was tried."], "values": {"surface_energy_J_per_m2": 1.45, "work_function_eV": 4.5, "tensile_surface_stress_averaged_over_directions_N_per_m": 2.1, "outer_atoms_move_out_from_slab_middle_A": {"Pd": -0.26}}, "structure": {"cell": {"a": 7.418, "c": 10.612}, "sites": [["Pd", "1a", 0, 0, 0], ["Pd", "2c", 0, 0, 0.2511], ["Pd", "2d", "1/3", "2/3", 0.1061], ["Pd", "2d", "1/3", "2/3", 0.7445], ["Pd", "6g", 0.072, 0.3434, 0.5812], ["Pd", "6g", 0.0704, 0.6924, 0.9307], ["Pd", "6g", 0.0932, 0.4195, 0.3147], ["Ge", "1b", 0, 0, 0.5], ["Ge", "2d", "1/3", "2/3", 0.4812], ["Ge", "6g", 0.0081, 0.665, 0.1777]], "relaxed_in": "r²SCAN", "starting_structure": "a calculated one from the Materials Project", "slab": {"atoms": 68, "thickness_A": 10.6, "surface_cell": {"a": 7.42, "b": 12.85, "gamma": 90.0}}}, "ground_state": {"method": "r²SCAN", "program": "dft", "energy_above_hull_meV_per_atom": 15, "magnetic_order": "none"}, "notes_on_the_results": {"notes": ["Another cut of this face gives 1.47 J/m², as the mean of its two sides."]}, "run_times": {"this_property": ["The learned potential PET-OMat, first guess at the structure, which DFT may not use (34 atoms): 11 s on 4 vCPUs (Intel Xeon).", "The learned potential PET-OMat, screening and relaxations of candidate slabs, 3 runs (at most 112 atoms): from 59 s (1 face) to 7.6 min (9 faces) on 16 vCPUs, summing to 11 min.", "r²SCAN relaxation in a fixed cell, 7 runs (cell with vacuum): from 34 s (34 atoms, 25 k-points, 5 steps) to 6.9 min (68 atoms, 20 k-points, 5 steps) on 16 vCPUs, summing to 22 min.", "r²SCAN single point, 11 runs: from 44 s (34 atoms, 64 k-points, cell with vacuum) to 9.0 min (68 atoms, 280 k-points) on 16 vCPUs, summing to 43 min.", "Together these used 20 vCPU-hours.", "These runs were for 7 cuts of its faces together."]}}